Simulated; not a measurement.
{"molecule": "ZrCl3(NH2)", "what": "The cross section and rate for the ionisation of amidotrichlorozirconium by electrons, with its polarisability, in the gas", "formula": "H2Cl3NZr", "ligands": {"NH2": "amido"}, "about": "Each species is calculated as one molecule in vacuum, in its lowest form found. Molecules are chosen to fill series, and some have never been made.", "series": ["The ions of MCl3(NH2), in the gas", "The ions of ZrCl3X, in the gas", "The ions of ZrClₙ(NH2), in the gas", "The ions of ZrCl₄₋ₙ(NH2)ₙ, in the gas"], "method": {"structure": "The lowest form found of the neutral, a singlet, from starts that the learned potential OrbMol-v2 proposed. It was relaxed in ωB97X-D3(BJ), in PySCF.", "cross_section": "The binary-encounter-Bethe (BEB) model of Kim and Rudd (Phys. Rev. A 50, 3954), a formula with no fitted constant, on the binding and kinetic energies of Hartree–Fock orbitals from PySCF 2.15.1. Those are in def2-TZVP. The level with the largest share (96%) of the orbital that ωB97X-D3(BJ)'s ion lacks is moved to ωB97M-V's vertical ionisation energy, as is any that lies above that, and the others keep Hartree–Fock's energies, which are often too deep. The rates depend strongly on those levels, so they're rougher than the peak. It's the total over all the ions that a collision gives, but leaves out excitation followed by autoionisation. Orbitals of like energies are listed together. Atoms beyond Ne have that basis uncontracted, and SBKJC core potentials, after Huo and Kim (Chem. Phys. Lett. 319, 576). Ionisation from those cores is left out.", "on_G₀W₀'s_levels": "The same sum, on ωB97X-D3(BJ)'s orbitals in that basis, with their binding energies from PySCF's G₀W₀ (density-fitted, by analytic continuation), and with no level moved. Each estimates a band of the photoelectron spectrum, without spin–orbit coupling, though beyond about 20 eV a real band often breaks up into satellites. Levels that DFT puts deeper than 40 eV only keep DFT's energies, and are marked so. A level's make-up is Löwdin's, in the free atoms' orbitals.", "dipole_and_polarisability": "ωB97M-V without its VV10 term, in PySCF, with all electrons in x2c-TZVPPall and diffuse functions. The polarisability is the electronic part alone, from the dipole in small static fields."}, "checks_against_measurements": ["On 1 measured peak cross section of a transition metal's compound, BEB on Hartree–Fock's levels is off by 0.30 Å² (2.0%), but that is too few to judge. BEB on G₀W₀'s levels is off by 9.7%.", "The rates, and the cross sections away from the peak, aren't checked.", "On 23 measured first photoelectron bands of transition metals' compounds (mostly closed shells), G₀W₀ is off by a mean of 0.25 eV (2.6%) and at most 0.7 eV, which passes the limit of 5% that was set beforehand. Their deeper levels aren't checked.", "On 16 measured polarisabilities (of hydrides, halides, three metallocenes and OsO4), ωB97M-V is off by a mean of 0.31 Å³ (3.6%), which passes the limit of 6% that was set beforehand, as do its trends. It had no case like this one, so this counts as unchecked."], "vertical_ionisation_energy_eV": {"ωB97M-V": 10.49, "PBE0-D3(BJ)": 10.22, "r²SCAN-D4": 10.02, "B2GP-PLYP-D3(BJ)": 10.43, "CCSD(T)": 10.51}, "Hartree–Fock_orbitals_[binding_eV,kinetic_eV,electrons]": [[11.7, 36.0, 2, "moved to the ionisation energy"], [12.5, 23.5, 2], [13.0, 23.2, 6], [13.5, 22.4, 4], [14.1, 26.1, 4], [14.4, 24.3, 2], [15.7, 43.1, 2], [18.5, 35.0, 2], [29.2, 16.3, 6], [30.8, 50.3, 2], [43.6, 40.4, 6], [71.0, 27.8, 2], [423.6, 601.9, 2]], "BEB_cross_section_Å²": {"12 eV": 0.167, "15 eV": 1.57, "20 eV": 5.36, "30 eV": 10.2, "50 eV": 14.2, "70 eV": 15.1, "100 eV": 14.6, "200 eV": 11.6, "500 eV": 6.74, "1000 eV": 4.07}, "its_peak": {"eV": 74, "Å²": 15.1}, "BEB_rate_coefficient_for_Maxwellian_electrons_m³_per_s": {"kT = 2 eV": {"value": 2.2e-16, "with_the_methods'_highest_and_lowest_ionisation_energies": [2.2e-16, 2.5e-16]}, "kT = 3 eV": {"value": 2.3e-15, "with_the_methods'_highest_and_lowest_ionisation_energies": [2.3e-15, 2.4e-15]}, "kT = 5 eV": {"value": 1.8e-14, "with_the_methods'_highest_and_lowest_ionisation_energies": [1.8e-14, 1.8e-14]}, "kT = 10 eV": {"value": 1e-13, "with_the_methods'_highest_and_lowest_ionisation_energies": [1e-13, 1e-13]}}, "on_G₀W₀'s_levels": {"G₀W₀_levels_[binding_eV,kinetic_eV,electrons,make-up]": [[10.7, 37.0, 2, "68% N 2p, 28% Cl 3p"], [11.7, 23.8, 2, "99% Cl 3p"], [12.1, 23.9, 4, "91% Cl 3p"], [12.3, 23.2, 2, "93% Cl 3p"], [12.6, 23.1, 4, "80% Cl 3p"], [13.1, 26.3, 4, "80% Cl 3p"], [13.4, 24.6, 2, "84% Cl 3p"], [14.2, 44.0, 2, "65% N 2p"], [17.2, 35.7, 2, "64% N 2p, 30% H 1s"], [24.5, 16.3, 6, "90% Cl 3s"], [26.7, 50.8, 2, "60% N 2s, 28% H 1s"], [38.5, 40.3, 6, "96% Zr 4p"], [62.4, 27.9, 2, "97% Zr 4s", "DFT's"], [392.4, 601.4, 2, "100% N 1s", "DFT's"]], "BEB_cross_section_Å²": {"12 eV": 0.163, "15 eV": 2.52, "20 eV": 6.79, "30 eV": 12.2, "50 eV": 16.4, "70 eV": 17.2, "100 eV": 16.6, "200 eV": 12.9, "500 eV": 7.46, "1000 eV": 4.49}, "its_peak": {"eV": 70, "Å²": 17.2}, "BEB_rate_coefficient_for_Maxwellian_electrons_m³_per_s": {"kT = 2 eV": 3.2e-16, "kT = 3 eV": 3.1e-15, "kT = 5 eV": 2.3e-14, "kT = 10 eV": 1.2e-13}, "agreement": "Its first level, at 10.71 eV, is 2% above ωB97M-V's vertical ionisation energy. Its peak is 14% above that on Hartree–Fock's levels, and its rate at kT = 3 eV is 37% above theirs."}, "in_ωB97M-V": {"dipole_moment_D": 2.77, "mean_polarisability_Å³": 13.7}, "atoms_in_ωB97X-D3(BJ)_Å": "Zr 0.000 0.000 0.000; Cl 0.426 -2.227 -0.551; Cl -0.816 1.293 -1.762; Cl 1.951 0.978 0.847; N -1.396 -0.007 1.421; H -1.535 -0.747 2.096; H -2.065 0.734 1.588", "run_times": ["ωB97X-D3(BJ) relaxations of a neutral species, with its vibrations, and its single points in four functionals and with spin–orbit coupling, and its ions at that structure, its Hartree–Fock orbitals and its dipole in small fields, in PySCF (7 atoms): 391 s on 8 vCPUs (AMD EPYC).", "ωB97X-D3(BJ) single points of a neutral and its cation, with the neutral's Hartree–Fock orbitals and G0W0 levels, in PySCF (7 atoms): 104 s on 4 vCPUs (Intel Xeon)."]}